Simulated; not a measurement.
{"formula": "Sr2MnNbO6", "space_group": "C2/m", "property": "orbital make-up of the electronic states", "method": {"name": "r²SCAN+U (U = 1.7 eV on Mn), with Löwdin's projections of the states", "program": "our DFT code", "known_error": "In our tests on eleven compounds of Cr to Ni, VASP's U, which acts on other orbitals than our DFT code's, gave the d states 1 to 9 points more of the valence edge, in one made the lowest empty state another band's, and moved the d states' centre up by up to 0.4 eV and the anion's p down by up to 0.6 in the five where those were compared, while another choice of orbitals often changes a share by 10 to 60% of itself."}, "notes": ["Our DFT code projects the states on free atoms' orbitals, made orthogonal by Löwdin's method, and our own script averages over energy, so counts and shares are approximate.", "A shell's centre is the mean energy of the middle 80% of its filled states, over all its element's atoms, and its marks are the means around their 10% and 90% points. Its count includes its share of the bonds, so a formally empty shell has one too.", "What a shell has below the lowest energy that is counted, as in the 2s bands of N, O and F, is left out, so its count can be short.", "Energies are from the valence-band top, and states are counted down to −12 eV. A shell may have gaps between its marks, so its centre is a mean and needn't be a level. Weight in a distant band can pull a mark far out, and the centre too.", "The U lowers the filled states of the shell that it acts on and raises the empty ones, so these figures depend on its size.", "The shares of the highest filled and the lowest empty state are means over any states that are degenerate with them. Those within 0.3 eV can differ, since a flatter band nearby can outweigh that state.", "The rest of the states lies in shells that aren't named, such as most elements' outer s, or in no orbital, as between the atoms. Most metals' empty p shells aren't projected on, so their neighbours' counts and shares take in part of that weight.", "The empty d shell of Sr is projected on for the shares, and not for the counts.", "The d shell of Sr is wide enough to take in part of the neighbours' states, so its weight in the filled states can be too high.", "The remaining notes are on the crystal's structure and ground state.", "In our tests on oxides, the gap in r²SCAN with a U missed measured ones by 0.5 eV on average, and was about as often too wide as too narrow.", "r²SCAN+U can choose the wrong magnetic order, or give one to a crystal that really has none."], "caution": "The crystal's structure or ground state is in some doubt; see the notes after the results.", "structure": {"cell": {"a": 7.74, "b": 7.836, "c": 5.644, "beta": 132.85}, "sites": [["Sr", "4g", 0, 0.2473, 0], ["Mn", "2c", 0, 0, 0.5], ["Nb", "2d", 0, 0.5, 0.5], ["O", "4h", 0, 0.2463, 0.5], ["O", "4i", 0.2093, 0, 0.4276], ["O", "4i", 0.3013, 0, 0.0305]], "relaxed_in": "r²SCAN+U (U = 1.7 eV on Mn)", "starting_structure": "a calculated one from the Materials Project"}, "values": {"filled_shells": {"Mn 3d": {"electrons_per_atom": 4.9, "centre_eV": -4.16, "lower_mark_eV": -6.1, "upper_mark_eV": -1.3}, "Nb 4d": {"electrons_per_atom": 2.6, "centre_eV": -5.0, "lower_mark_eV": -6.2, "upper_mark_eV": -3.4}, "O 2p": {"electrons_per_atom": 5.1, "centre_eV": -3.49, "lower_mark_eV": -5.7, "upper_mark_eV": -1.8}}, "shares_within_0.3_eV_of_the_valence_band_top_percent": {"O 2p": 56, "Mn 3d": 38, "Nb 4d": 1, "the rest": 5}, "shares_within_0.3_eV_of_the_conduction_band_bottom_percent": {"Mn 3d": 58, "O 2p": 22, "Nb 4d": 10, "the rest": 11}, "shares_of_the_highest_filled_state_percent": {"O 2p": 59, "Mn 3d": 37, "the rest": 4}, "shares_of_the_lowest_empty_state_percent": {"Mn 3d": 60, "O 2p": 16, "Nb 4d": 12, "the rest": 12}}, "ground_state": {"method": "r²SCAN+U", "program": "our DFT code", "energy_above_hull_meV_per_atom": 0, "magnetic_order": "antiferromagnetic"}, "notes_on_the_results": {"notes": ["The remaining notes are on the crystal's structure and ground state.", "The electrons with a U may settle in several states, and this is the lowest that a search found in this cell."]}, "run_times": {"this_property": ["Our DFT code, r²SCAN+U single point with density of states, 2 runs (20 atoms, 100 k-points, 700-point k-mesh for the density of states, spin-polarised): 84 s to 2.7 min each on 16 vCPUs (AMD EPYC).", "Of these, the runs added for the analysis of the shells (methods run: r²SCAN+U) used 44 vCPU-minutes.", "Of these, the runs added for the analysis of the band edges (methods run: r²SCAN+U) used 22 vCPU-minutes.", "A calculation may also rest on runs that weren't added for it."]}}